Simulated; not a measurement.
{"formula": "Ti3NbSb", "space_group": "P-1", "property": "magnetic ground state among collinear orders", "method": {"name": "r²SCAN", "program": "dft", "known_error": "On metals with no moment on V to Ni or in an f shell in our tests, it told rightly whether a magnet has a net moment or is an antiferromagnet in 4 of 7, gave moments to 7 of 18 that have no magnetic order, and made weak magnets' moments several times too large. Its competing phases and elements may have used any of our builds. Put on one zero, their energies agreed within 0.13 meV per atom in nine of ten, but about one magnetic run in fifty ended in another state."}, "notes": ["The moments are spins alone, and a site's is that within a sphere whose radius is about 0.4 of its atom's shortest bond.", "A label such as Ti1 counts that element's sites, in the structure's order.", "The values with spin–orbit coupling rest on a further run, with no atom moved and the spins started along c. All the others leave it out."], "caution": "Some of these results are doubtful; see the notes after them.", "structure": {"cell": {"a": 4.939, "b": 5.698, "c": 6.939, "alpha": 79.4, "beta": 70.35, "gamma": 81.89}, "sites": [["Ti", "2i", 0.1391, 0.2908, 0.6145], ["Ti", "2i", 0.3805, 0.0987, 0.2032], ["Ti", "2i", 0.444, 0.6062, 0.1874], ["Nb", "1a", 0, 0, 0], ["Nb", "1c", 0, 0.5, 0], ["Sb", "2i", 0.2434, 0.7754, 0.6014]], "relaxed_in": "r²SCAN", "starting_structure": "a calculated one from the Alexandria database"}, "values": {"magnetic_order": "antiferromagnetic", "kind_of_order_is_decided_in_this_method": false, "net_moment_μB_per_formula_unit": 0.0, "site_moments_μB": {"Ti1": [0.39, -0.39], "Ti2": [0.1, -0.1], "Ti3": [0.29, -0.29]}, "with_spin_orbit": {"sizes_of_spin_moments_μB": {"Ti": {"from": 0.11, "to": 0.38}}}, "without_it_on_the_same_k_points": {"sizes_of_spin_moments_μB": {"Ti": {"from": 0.11, "to": 0.38}}}, "list_of_orders": [{"order": "the ground state's order (spins opposed in none of the Ti1–Ti3 pairs at 2.79 Å, none of the Ti3–Ti3 pairs at 2.94 Å, all of the Ti1–Ti3 pairs at 2.99 Å, all of the Ti1–Ti1 pairs at 3.02 Å and all at 4.49 Å)", "energy_meV_per_magnetic_atom": -2.3}, {"order": "spins opposed in all of the Ti1–Ti3 pairs at 2.79 Å, all of the Ti2–Ti3 pairs at 2.84 Å, all of the Ti3–Ti3 pairs at 2.94 Å, all of the Ti1–Ti3 pairs at 2.99 Å, all of the Ti1–Ti1 pairs at 3.02 Å and all at 4.49 Å", "energy_meV_per_magnetic_atom": -2.1}, {"order": "spins opposed in none of the Ti1–Ti3 pairs at 2.79 Å, none of the Ti3–Ti3 pairs at 2.94 Å, none of the Ti1–Ti3 pairs at 2.99 Å, all of the Ti1–Ti1 pairs at 3.02 Å and all at 4.49 Å", "energy_meV_per_magnetic_atom": -1.2}, {"order": "no moments", "energy_meV_per_magnetic_atom": 0}]}, "ground_state": {"method": "r²SCAN", "program": "dft", "energy_above_hull_meV_per_atom": 62}, "notes_on_the_results": {"notes": ["By their coarse meshes of k-points, the list's energies can be several meV off.", "The magnetic order is undecided, since the lowest states are too close to rank with confidence. The values are for one of them. Spins are parallel out to 2.92 Å, and opposed in all of the Ti1–Ti3 pairs at 3.00 Å and in all of the Ti1–Ti1 pairs at 3.04 Å. The spins form alternating (100) layers, 1.3 to 1.7 Å apart. Only some starts reach its moments, and DFT often gives such a metal moments that the real one lacks, so this one's may not be real.", "This is the lowest state found from 35 collinear starts. The list's distances and energies, per magnetic atom, are from rougher runs with fewer k-points, on the structure relaxed from parallel spins. With the two compared states relaxed and with the full k-points, this state lies 2.9 meV per magnetic atom below the state without moments. The list leaves out further states, from −1.1 up. The atoms that count as magnetic here are 2/3 of the Ti."]}}